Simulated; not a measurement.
{"formula": "Gd3OsO7", "space_group": "Amm2", "property": "Bader charges", "method": {"name": "r²SCAN, with Bader's analysis of the density", "program": "our DFT code", "known_error": "In our tests on over 100 crystals, our DFT code's and VASP's mean charges of an element differed by 0.01 e in the median, and by about 0.3 e at most, in perchlorates, where our DFT code's match a calculation with all the electrons."}, "notes": ["Sites are numbered by element in the order of the structure's list, and are given only where an element's atoms differ by 0.05 e or more.", "A Bader charge is not an oxidation state: in a salt it's usually smaller, and in an alloy it also counts how the atoms share the space.", "Our own script averages the atoms' charges, and gives any maximum of the density on a bond between two like atoms of a non-metal or metalloid to those atoms.", "The values leave out spin–orbit coupling.", "The remaining notes are on the crystal's structure and ground state.", "With spin–orbit coupling a gap in r²SCAN is usually too narrow, so it needn't be nearer the real one than the gap without.", "The magnetic orders were compared without spin–orbit coupling, which is strong on Os, and can change which is lowest.", "r²SCAN can choose the wrong magnetic order, or give one to a crystal that really has none."], "caution": "The crystal's structure or ground state is in some doubt; see the notes after the results.", "structure": {"cell": {"a": 7.419, "b": 10.627, "c": 7.418}, "sites": [["Gd", "4c", 0.2484, 0, 0], ["Gd", "4d", 0, 0.2243, 0.3165], ["Gd", "4e", 0.5, 0.2307, 0.7282], ["Os", "4c", 0.251, 0, 0.525], ["O", "2a", 0, 0, 0.4508], ["O", "2b", 0.5, 0, 0.6043], ["O", "4d", 0, 0.1337, 0.0443], ["O", "4e", 0.5, 0.132, 0.9978], ["O", "8f", 0.2148, 0.126, 0.718], ["O", "8f", 0.2869, 0.1283, 0.3416]], "relaxed_in": "r²SCAN", "starting_structure": "a calculated one from the Materials Project"}, "values": {"mean_charges_e": {"Gd": 2.17, "Os": 2.36, "O": -1.27}, "charges_of_unlike_sites_e": {"O1": -1.14, "O2": -1.14, "O3": -1.4, "O4": -1.4, "O5": -1.25, "O6": -1.22}, "mean_basin_volumes_Å3": {"Gd": 14.4, "Os": 10.7, "O": 13.2}}, "ground_state": {"method": "r²SCAN", "program": "our DFT code", "energy_above_hull_meV_per_atom": 0, "magnetic_order": "ferrimagnetic", "kind_of_order_is_decided_in_this_method": false}, "notes_on_the_results": {"notes": ["The remaining notes are on the crystal's structure and ground state.", "The crystal's relaxation began in space group Cmcm with 22 atoms in the primitive cell, and didn't keep that symmetry.", "The magnetic order is undecided, since the lowest states are too close to rank with confidence.", "Without a U, the gap in r²SCAN of a compound with moments on an open d shell can be several times too narrow."]}, "run_times": {"this_property": ["Our DFT code, r²SCAN single point with Bader charges (22 atoms, 144 k-points, spin-polarised): 3.2 min on 16 vCPUs (AMD EPYC)."]}}